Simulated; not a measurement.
{"formula": "BaCaAg2Bi2", "space_group": "P-3m1", "property": "Bader charges", "method": {"name": "r²SCAN+rVV10, with Bader's analysis of the density", "program": "our DFT code", "known_error": "In our tests on over 100 crystals, our DFT code's and VASP's mean charges of an element differed by 0.01 e in the median, and by about 0.3 e at most, in perchlorates, where our DFT code's match a calculation with all the electrons."}, "notes": ["A Bader charge is not an oxidation state: in a salt it's usually smaller, and in an alloy it also counts how the atoms share the space.", "Our own script averages the atoms' charges, and gives any maximum of the density on a bond between two like atoms of a non-metal or metalloid to those atoms.", "Electrons between the atoms, as in an electride, count as an atom's unless the density has a maximum there.", "The values leave out spin–orbit coupling."], "caution": "The crystal's structure or ground state is in some doubt; see the notes after the results.", "structure": {"cell": {"a": 4.893, "c": 8.452}, "sites": [["Ba", "1a", 0, 0, 0], ["Ca", "1b", 0, 0, 0.5], ["Ag", "2d", "1/3", "2/3", 0.316], ["Bi", "2d", "1/3", "2/3", 0.736]], "relaxed_in": "r²SCAN+rVV10", "starting_structure": "a calculated one from the Alexandria database"}, "values": {"mean_charges_e": {"Ba": 1.29, "Ca": 1.41, "Ag": -0.39, "Bi": -0.96}, "mean_basin_volumes_Å3": {"Ba": 29.4, "Ca": 14.7, "Ag": 26.1, "Bi": 39.5}}, "ground_state": {"method": "r²SCAN+rVV10", "program": "our DFT code", "energy_above_hull_meV_per_atom": 2, "magnetic_order": "none"}, "notes_on_the_results": {"notes": ["The remaining notes are on the crystal's structure and ground state.", "The ground state's bands, in r²SCAN+rVV10, touch or overlap only slightly, and that functional can close a real gap.", "Spin–orbit coupling takes the ground state's density of states at the Fermi level from 0.02 to 0.04 per eV per atom."]}, "run_times": {"this_property": ["Our DFT code, r²SCAN+rVV10 single point with Bader charges (6 atoms, 600 k-points): 18 s on 4 vCPUs (AMD EPYC)."]}}